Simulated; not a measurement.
{"formula": "BaZnP2O7", "space_group": "P-1", "property": "vacancy", "of": {"defect": "O vacancy", "site": ["O", "2i", 0.2153, 0.5218, 0.7534], "charge": 0}, "method": {"name": "r²SCAN supercell, relaxed in a fixed cell", "program": "dft", "known_error": "In 25 pure metals the vacancy's energy was 0.3 eV from the measured one on average and up to 1.1 eV off, and O's in twelve oxides 0.8 eV and up to 1.9; no alloy or metallic compound was checked, and of magnetic compounds only two oxides, whose O vacancies were 0.3 and 0.9 eV too high."}, "notes": ["It is in a supercell of 88 atoms that repeats every 10.3 Å.", "In the compound the chemical potential of O is at most its element's, and wherever it is lower, the vacancy costs less by as much.", "Only the neutral defect was calculated, though in a crystal with a gap a charged one may cost less.", "An element's sites are numbered in the order in which the structure lists them.", "The remaining notes are on the crystal's structure and ground state.", "The gap in r²SCAN is typically 20 to 30% too narrow, by our tests."], "structure": {"cell": {"a": 5.311, "b": 7.357, "c": 7.595, "alpha": 102.57, "beta": 92.5, "gamma": 94.11}, "sites": [["Ba", "2i", 0.2018, 0.2765, 0.4317], ["Zn", "2i", 0.2007, 0.1119, 0.8946], ["P", "2i", 0.2972, 0.7689, 0.2855], ["P", "2i", 0.2949, 0.6887, 0.8998], ["O", "2i", 0.0677, 0.8857, 0.2974], ["O", "2i", 0.1112, 0.8447, 0.9061], ["O", "2i", 0.2153, 0.5218, 0.7534], ["O", "2i", 0.2702, 0.6275, 0.0901], ["O", "2i", 0.2951, 0.6521, 0.426], ["O", "2i", 0.4315, 0.2311, 0.1031], ["O", "2i", 0.4559, 0.1087, 0.7033]], "relaxed_in": "r²SCAN", "starting_structure": "a measured one from the Crystallography Open Database"}, "values": {"formation_energy_with_its_atom_put_in_its_element_eV": 4.33, "the_same_with_no_atom_moved_eV": 4.71, "element_as": "O₂ molecules", "change_of_net_moment_muB": 0.0}, "ground_state": {"method": "r²SCAN", "program": "dft", "energy_above_hull_meV_per_atom": 0, "magnetic_order": "none"}, "notes_on_the_results": {"notes": ["Of the sites that DFT relaxed, the cheapest is O3.", "Relaxing moves the nearest atom, P, by 0.22 Å outwards. The distances that shorten by 0.4 Å or more, to under 3.6 Å, are 1 P–P from 2.86 to 2.28 Å, 1 Ba–O from 5.09 to 3.11 Å, 1 O–Zn from 3.75 to 2.81 Å, 2 O–P from 4.47 to 3.30 Å, 1 O–P from 4.06 to 3.37 Å, 1 O–O from 3.38 to 2.88 Å and 5 more, which may include new bonds. One further O atom moves by 1.9 Å.", "The crystal's gap in r²SCAN is 5.26 eV, and the vacancy leaves no level deep in it, and no free electrons or holes. Its filled levels lie up to about 0.2 eV above the valence band, so any electrons that it frees lie there or lower.", "A learned potential (PET-OMat) gave DFT its first guesses. It also pushed the atoms around this vacancy to look for other minima, and the lowest that it reached in that way led DFT to the form that counts. Such a search can miss a still lower one. Also relaxed: O4, at the same energy (its largest move is O's 0.74 Å and its shortest new contact is P–P at 2.28 Å); O3 from its first guess, 0.04 eV higher (its largest move is P's 0.17 Å and its highest filled level lies about 1.1 eV above the valence band); O2, 0.26 eV higher (its largest move is O's 0.52 Å, its shortest new contact is P–Zn at 2.41 Å and its highest filled level lies about 0.8 eV above the valence band); O6, 0.26 eV higher; O7, 0.28 eV higher; O5, 0.35 eV higher; O1, 0.38 eV higher."]}, "run_times": {"this_property": ["The learned potential PET-OMat, relaxations of a supercell with a vacancy (87 atoms, 7 defect positions): 3.4 min on 16 vCPUs (AMD EPYC).", "r²SCAN relaxation in a fixed cell, 14 runs (6 k-points): from 24 s to 69 s (both of those: 87 atoms, 9 steps) on 16 vCPUs, summing to 11 min.", "r²SCAN single point, 37 runs: from 5 s (22 atoms, 72 k-points) to 68 s (87 atoms, 6 k-points, spin-polarised) on 16 vCPUs, summing to 22 min.", "r²SCAN single point (22 atoms, 24 k-points): 8 s on 4 vCPUs (AMD EPYC).", "Together these used 9.7 vCPU-hours.", "Its runs, timed or not, include those on the perfect crystal, but not any shared ones behind its element's energy."]}}